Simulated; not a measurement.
{"formula": "Sr16V12O39", "space_group": "P1", "property": "magnetic ground state among collinear orders", "method": {"name": "r²SCAN+U (U = 1 eV on V)", "program": "dft", "known_error": "On oxides and halides with a U in our tests, it told rightly whether a magnet has a net moment or is an antiferromagnet in 158 of 184, missed measured ordered moments by 0.3 μB on average, and gave an order to 10 of 11 that really have none. Its competing phases and elements may have used one too. Put on one zero, their energies agreed within 0.13 meV per atom in nine of ten, but about one magnetic run in fifty ended in another state."}, "notes": ["The moments are spins alone, and a site's is that within a sphere whose radius is about 0.4 of its atom's shortest bond.", "A label such as V1 counts that element's sites, in the structure's order.", "In our tests on oxides, the gap in r²SCAN with a U missed measured ones by 0.5 eV on average, and was about as often too wide as too narrow."], "caution": "Some of these results are doubtful; see the notes after them.", "structure": {"cell": {"a": 7.715, "b": 8.628, "c": 14.308, "alpha": 79.55, "beta": 82.26, "gamma": 63.45}, "sites": [["Sr", "1a", 0, 0, 0], ["Sr", "1a", 0.0267, 0.0703, 0.7332], ["Sr", "1a", 0.1624, 0.3757, 0.5448], ["Sr", "1a", 0.1919, 0.4439, 0.2741], ["Sr", "1a", 0.2314, 0.5111, 0.0004], ["Sr", "1a", 0.2685, 0.5757, 0.7341], ["Sr", "1a", 0.4168, 0.8659, 0.5442], ["Sr", "1a", 0.4492, 0.9307, 0.2742], ["Sr", "1a", 0.4827, -0.0001, 0.0004], ["Sr", "1a", 0.5184, 0.0698, 0.7367], ["Sr", "1a", 0.6731, 0.3748, 0.5445], ["Sr", "1a", 0.71, 0.4439, 0.2741], ["Sr", "1a", 0.7397, 0.5116, 0.0005], ["Sr", "1a", 0.7703, 0.5779, 0.7343], ["Sr", "1a", 0.928, 0.8664, 0.5438], ["Sr", "1a", 0.9658, 0.9308, 0.2741], ["V", "1a", 0.0611, 0.1544, 0.4134], ["V", "1a", 0.097, 0.22, 0.1373], ["V", "1a", 0.1298, 0.2915, 0.8611], ["V", "1a", 0.3122, 0.6506, 0.4157], ["V", "1a", 0.346, 0.7203, 0.1405], ["V", "1a", 0.383, 0.7863, 0.8598], ["V", "1a", 0.5601, 0.1471, 0.4307], ["V", "1a", 0.5984, 0.2239, 0.1245], ["V", "1a", 0.6309, 0.2933, 0.857], ["V", "1a", 0.8106, 0.6526, 0.418], ["V", "1a", 0.8472, 0.7186, 0.1398], ["V", "1a", 0.879, 0.797, 0.8573], ["O", "1a", -0.0007, 0.5501, 0.868], ["O", "1a", 0.0451, 0.1159, 0.5542], ["O", "1a", 0.0535, 0.6539, 0.4142], ["O", "1a", 0.0801, 0.1871, 0.2711], ["O", "1a", 0.1044, 0.7167, 0.141], ["O", "1a", 0.1123, 0.2557, 0.0044], ["O", "1a", 0.1295, 0.7913, 0.8624], ["O", "1a", 0.1458, 0.3294, 0.7214], ["O", "1a", 0.1877, 0.9004, 0.4138], ["O", "1a", 0.2231, 0.9684, 0.1365], ["O", "1a", 0.258, 0.034, 0.8648], ["O", "1a", 0.2905, 0.622, 0.5569], ["O", "1a", 0.3262, 0.6916, 0.2785], ["O", "1a", 0.3299, 0.1596, 0.4028], ["O", "1a", 0.3507, 0.2202, 0.1391], ["O", "1a", 0.3691, 0.7419, 0.0038], ["O", "1a", 0.3733, 0.2915, 0.8631], ["O", "1a", 0.3967, 0.831, 0.7178], ["O", "1a", 0.4321, 0.4102, 0.4164], ["O", "1a", 0.4785, 0.4471, 0.1573], ["O", "1a", 0.5017, 0.5504, 0.8588], ["O", "1a", 0.5412, 0.1203, 0.5601], ["O", "1a", 0.5685, 0.6537, 0.4144], ["O", "1a", 0.5913, 0.7168, 0.1407], ["O", "1a", 0.6124, 0.2593, 0.9981], ["O", "1a", 0.6306, 0.7915, 0.8629], ["O", "1a", 0.6498, 0.3245, 0.7199], ["O", "1a", 0.6847, 0.9085, 0.4107], ["O", "1a", 0.7099, 0.9852, 0.1552], ["O", "1a", 0.7605, 0.0311, 0.8622], ["O", "1a", 0.794, 0.6177, 0.5569], ["O", "1a", 0.792, 0.1596, 0.403], ["O", "1a", 0.8301, 0.686, 0.2725], ["O", "1a", 0.8424, 0.2201, 0.1392], ["O", "1a", 0.8538, 0.7704, 0.0108], ["O", "1a", 0.8863, 0.2916, 0.8631], ["O", "1a", 0.8994, 0.8242, 0.7195], ["O", "1a", 0.9378, 0.4009, 0.4136], ["O", "1a", 0.9699, 0.4744, 0.1373]], "relaxed_in": "r²SCAN+U (U = 1 eV on V)", "starting_structure": "a calculated one from the Materials Project"}, "values": {"magnetic_order": "ferrimagnetic", "kind_of_order_is_decided_in_this_method": false, "net_moment_μB_per_formula_unit": 2.0, "magnetisation_T": 0.028, "site_moments_μB": {"V1": 1.28, "V2": -0.79, "V3": -0.91, "V4": 0.88, "V5": 0.78, "V6": -0.82, "V7": 0.78, "V8": -0.65, "V9": -1.31, "V10": 0.87, "V11": 0.74, "V12": 0.66, "O3": -0.04, "O5": -0.03, "O6": 0.04, "O9": -0.06, "O14": -0.04, "O17": 0.06, "O21": 0.05, "O22": 0.03, "O23": -0.04, "O24": -0.03, "O30": -0.03, "O32": -0.04, "O33": -0.04, "O35": -0.04, "O36": 0.06}, "list_of_orders": [{"order": "the ground state's order (spins opposed in all of the V12–V9 pairs at 3.81 Å, all of the V2–V5 pairs at 3.84 Å, all of the V12–V6 pairs at 3.86 Å and none of the V12–V7 pairs at 6.56 Å)", "energy_meV_per_magnetic_atom": -6.4}, {"order": "spins opposed in all of the V12–V9 pairs at 3.81 Å, all of the V2–V5 pairs at 3.84 Å, all of the V12–V6 pairs at 3.86 Å and all of the V12–V7 pairs at 6.56 Å", "energy_meV_per_magnetic_atom": -6.2}, {"order": "spins opposed in none of the V12–V9 pairs at 3.81 Å, all of the V2–V5 pairs at 3.84 Å, none of the V12–V6 pairs at 3.86 Å and all of the V12–V7 pairs at 6.56 Å", "energy_meV_per_magnetic_atom": -3.7}, {"order": "parallel spins", "energy_meV_per_magnetic_atom": 0}]}, "ground_state": {"method": "r²SCAN+U", "program": "dft", "energy_above_hull_meV_per_atom": 0}, "notes_on_the_results": {"notes": ["By their coarse meshes of k-points, the list's energies can be several meV off.", "The magnetic order is undecided, since the lowest states are too close to rank with confidence. One of them has opposed spins and no net moment, and the values are for another. Spins are parallel out to 3.81 Å, and opposed in all of the V12–V9 pairs at 3.83 Å and in none of the V10–V7 pairs at 3.84 Å. The pairs that O bridges at over 140° are V–O–V at 3.76 to 3.97 Å (173 to 180°), all parallel; V–O–V at 3.87 Å (159 to 180°), 1/3 opposed; and V–O–V at 3.94 Å (175°), all opposed.", "This is the lowest state found from 54 collinear starts. The list's distances and energies, per V, are from rougher runs with fewer k-points, on the structure relaxed from parallel spins. With the two compared states relaxed and with the full k-points, this state lies 7.8 meV per V below parallel spins. The list leaves out further states, from −1.8 up. In the list, the states at −3.7 and 0 are metals.", "The electrons with a U may settle in several states, and this is the lowest that a search found in this cell."]}}